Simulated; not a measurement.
{"formula": "Cu2CdGeSe2S2", "space_group": "C2", "property": "band gap under pressure", "method": {"name": "r²SCAN, from cells of slightly less and more volume with the shape and atoms relaxed, at 0 K", "program": "dft", "known_error": "In our tests of r²SCAN on nine mostly stiff crystals without moments, the gap's dE/d ln V was on average 1.0 eV from the measured one and its dE/dP 7 meV per GPa, though a soft crystal's error per GPa can be many times that."}, "notes": ["The remaining notes are on the crystal's structure and ground state.", "r²SCAN puts Cu's and Ag's filled d levels too high, so such a compound's gap is typically 0.6 to 1.1 eV too narrow, and can close."], "values": {"gap_slope_with_pressure_meV_per_GPa": 50.9, "gap_slope_with_log_volume_eV": -3.57, "least_direct_gap_slope_with_log_volume_eV": -3.57, "hydrostatic_bulk_modulus_GPa": 70.2}, "structure": {"cell": {"a": 12.092, "b": 5.626, "c": 5.64, "beta": 117.02}, "sites": [["Cu", "4c", 0.2505, 0, 0.2798], ["Cd", "2a", 0, 0.4955, 0], ["Ge", "2b", 0, 0.015, 0.5], ["Se", "4c", 0.1381, 0.7775, 0.8663], ["S", "4c", 0.1313, 0.2344, 0.4021]], "relaxed_in": "r²SCAN", "starting_structure": "a calculated one from the Open Quantum Materials Database"}, "ground_state": {"method": "r²SCAN", "program": "dft", "energy_above_hull_meV_per_atom": 12, "band_gap_eV": 0.44, "magnetic_order": "none"}, "notes_on_the_results": {"notes": ["With 2% less and more volume (steps of 0.02 in ln V), and the shape and atoms relaxed, the pressure changes by +1.47 and −1.34 GPa, which is a bulk modulus of 70.2 GPa. Each 1% of volume changes a by 0.38%, b by 0.29% and c by 0.31%, and the angles too.", "The r²SCAN gap changes by +72 meV when squeezed and by −71 meV when stretched, so dE/d ln V is −3.57 eV and dE/dP is 50.9 meV per GPa.", "The gap stays direct, so the least direct gap has nearly the same slope."]}, "run_times": {"this_property": ["r²SCAN relaxation in a fixed cell, 7 runs (8 atoms, 240 k-points): from 14 s (2 steps) to 24 s (5 steps) on 16 vCPUs (AMD EPYC), summing to 2.5 min.", "r²SCAN single point with band energies, 3 runs (8 atoms, 128 k-points, bands at 64 k-points): 24 to 27 s each on 4 vCPUs (AMD EPYC), summing to 76 s.", "Together these used 44 vCPU-minutes."]}}